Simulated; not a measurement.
{"formula": "Mn4ZnGeN2", "space_group": "P-6m2", "property": "altermagnetism and spin splitting", "method": {"name": "r²SCAN", "program": "dft", "known_error": "Its classing of a given order agreed with a second analysis for all 137 antiferromagnets in our tests, so it is as sure as the calculated order and structure."}, "notes": ["These values belong to the calculated collinear order, which may well not be the real one, and another order would have others.", "The remaining notes are on the crystal's structure and ground state.", "r²SCAN can give a metal moments that are too large, or that the real one lacks, and can choose the wrong order.", "r²SCAN's large moments on Mn made several metals' volumes over 5% too large in our tests."], "caution": "The crystal's structure or ground state is in some doubt; see the notes after the results.", "structure": {"cell": {"a": 2.958, "c": 12.914}, "sites": [["Mn", "2g", 0, 0, 0.3421], ["Mn", "2h", "1/3", "2/3", 0.1643], ["Zn", "1a", 0, 0, 0], ["Ge", "1d", "1/3", "2/3", 0.5], ["N", "2i", "2/3", "1/3", 0.2528]], "relaxed_in": "r²SCAN", "starting_structure": "a calculated one from the Open Quantum Materials Database"}, "values": {"is_altermagnet": false, "largest_spin_moment_within_a_sphere_μB": 3.22, "best_other_order_less_best_altermagnet_meV_per_magnetic_atom": -160}, "ground_state": {"method": "r²SCAN", "program": "dft", "energy_above_hull_meV_per_atom": 58, "magnetic_order": "antiferromagnetic"}, "notes_on_the_results": {"notes": ["In the calculated order, spins are opposed in 2/3 of the Mn1–Mn2 pairs at 2.86 Å and in 2/3 of the Mn1–Mn1 pairs at 2.96 Å. An element's sites are numbered as they come in the structure. The real crystal's pattern can be another.", "It isn't an altermagnet, since a translation takes one spin's atoms to the other's, which makes the two spins' bands the same at every k-point. Of the orders that were searched, the best altermagnet lies 160 meV per Mn higher. That compares the best order of each sort on the structure and k-points of the search's rougher runs, and so leaves out what each gains by relaxing.", "The remaining notes are on the crystal's structure and ground state.", "In its magnetic order, a distortion strains the crystal by up to 1.5% and shifts atoms by up to 0.08 Å, which is averaged out in the structure that is given."]}}